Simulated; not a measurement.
{"formula": "La3Ag7Si4", "space_group": "C2/m", "property": "relaxed structure and formation energy", "method": {"name": "r²SCAN", "program": "dft", "known_error": "On alloys and other crystals with few anions or none in our tests, it missed measured formation enthalpies by 0.05 eV per atom and volumes by 1.5% on average. Its competing phases and elements may have used any of our builds. Put on one zero, their energies agreed within 0.13 meV per atom in nine of ten, but about one magnetic run in fifty ended in another state."}, "notes": ["A learned potential took the relaxation's first steps, and DFT finished it. No distortion of lower symmetry was looked for, except any that an order of spins or orbitals brings, so the crystal may be unstable against one.", "The hull is built from a list of measured and predicted phases of these elements, in the same method. Most of those were relaxed by a learned potential and then loosely by DFT, which in a few left the potential's cell as it was.", "In our tests the cohesive energies of 22 transition metals missed by 0.4 eV per atom on average, and a compound carries its elements' errors in proportion.", "The states at the Fermi level are averaged over about 0.1 eV.", "A label such as La1 counts that element's sites, in the structure's order.", "The formation energy is relative to double hcp La, fcc Ag and diamond Si.", "Our list of phases has no other structure of this formula, so none was compared."], "values": {"formation_energy_eV_per_atom": -0.367, "energy_above_hull_meV_per_atom": 85, "cohesive_energy_eV_per_atom": 3.98, "band_gap_eV": 0.0, "states_at_fermi_level_per_eV_per_atom": 0.31, "unenhanced_sommerfeld_coefficient_mJ_per_K2_per_mol_of_atoms": 0.74, "density_g_per_cm3": 7.4, "volume_Å3_per_atom": 20.58, "magnetic_order": "none", "dimensions_of_bonding": 3, "is_polar": false, "nearest_neighbours_Å": {"Ag–Si": 2.61, "La–Si": 3.15}, "neighbours": {"La1": "6 Si (2 at 3.22 and 4 at 3.28 Å) and 10 Ag (2 at 3.29, 4 at 3.50 and 4 at 3.60 Å)", "La2": "5 Si (2 at 3.15, 2 at 3.18 and 1 at 3.66 Å) and 10 Ag at 3.18 to 3.45 Å [1 more Si at 3.79 Å]", "Ag1": "2 Si at 2.63 Å (180° apart), 6 Ag (4 at 2.99 and 2 at 3.11 Å) and 4 La at 3.45 Å", "Ag2": "3 Si (2 at 2.62 and 1 at 2.74 Å), 3 Ag (2 at 2.99 and 1 at 3.11 Å) and 4 La (1 at 3.25 and 3 at 3.29 Å)", "Ag3": "4 Si (1 at 2.61, 2 at 2.66 and 1 at 2.86 Å), 1 Ag at 2.77 Å and 5 La (2 at 3.18, 1 at 3.34 and 2 at 3.50 Å)", "Ag4": "3 Si (1 at 2.62 and 2 at 2.83 Å), 5 Ag (1 at 2.77 and 4 at 2.99 Å) and 4 La (1 at 3.26, 1 at 3.37 and 2 at 3.60 Å)", "Si1": "6 Ag at 2.63 to 2.86 Å and 4 La (2 at 3.15, 1 at 3.22 and 1 at 3.66 Å)", "Si2": "5 Ag (1 at 2.61, 3 at 2.62 and 1 at 2.74 Å) and 4 La (2 at 3.18 and 2 at 3.28 Å) [1 more La at 3.79 Å]"}, "lowest_mixture_of_other_formulas": [{"formula": "La2AgSi3", "space_group": "Fmmm", "share_of_atoms": 0.571, "formation_energy_eV_per_atom": -0.743, "structure_is_from": "OQMD"}, {"formula": "Ag", "share_of_atoms": 0.318}, {"formula": "La14Ag51", "space_group": "P-6", "share_of_atoms": 0.111, "formation_energy_eV_per_atom": -0.253, "structure_is_from": "the Materials Project"}], "energy_above_that_mixture_meV_per_atom": 85}, "structure": {"cell": {"a": 16.518, "b": 4.435, "c": 9.682, "beta": 125.69}, "sites": [["La", "2a", 0, 0, 0], ["La", "4i", 0.3033, 0, 0.2975], ["Ag", "2c", 0, 0, 0.5], ["Ag", "4i", 0.1564, 0, 0.418], ["Ag", "4i", 0.3303, 0, 0.9813], ["Ag", "4i", 0.4911, 0, 0.6981], ["Si", "4i", 0.1215, 0, 0.8342], ["Si", "4i", 0.3414, 0, 0.7232]], "relaxed_in": "r²SCAN", "before_relaxation": {"source": "a calculated one from the Alexandria database", "space_group": "C2/m", "cell": {"a": 16.545, "b": 4.453, "c": 9.721, "beta": 125.6}, "sites": [["La", "2a", 0, 0, 0], ["La", "4i", 0.3038, 0, 0.2991], ["Ag", "2c", 0, 0, 0.5], ["Ag", "4i", 0.157, 0, 0.4182], ["Ag", "4i", 0.3273, 0, 0.9794], ["Ag", "4i", 0.4919, 0, 0.7013], ["Si", "4i", 0.1213, 0, 0.8343], ["Si", "4i", 0.3415, 0, 0.725]]}}, "notes_on_the_results": {"notes": ["No lower state came from starting with parallel or opposed spins."]}, "run_times": {"relaxation_and_ground_state": ["The learned potential PET-MAD, first guess at the structure, which DFT may not use (14 atoms): 14 s on 4 vCPUs (AMD EPYC).", "r²SCAN single point, 2 runs (14 atoms): 18 s (135 k-points, light settings) and 27 s (40 k-points, spin-polarised) on 4 vCPUs (AMD EPYC).", "r²SCAN single point, 13 runs: from 8 s (14 atoms, 160 k-points, light settings) to 57 s (28 atoms, 72 k-points, spin-polarised, light settings) on 16 vCPUs, summing to 4.3 min.", "r²SCAN relaxation (14 atoms, 135 k-points, 5 steps): 17 s on 16 vCPUs (AMD EPYC).", "r²SCAN single point with band energies (14 atoms, 160 k-points, bands at 218 k-points): 25 s on 16 vCPUs (AMD EPYC).", "Together these used 84 vCPU-minutes."]}}